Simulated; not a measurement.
{"formula": "MoCoNi4", "space_group": "C2/m", "property": "Bader charges", "method": {"name": "r²SCAN, with Bader's analysis of the density", "program": "our DFT code", "known_error": "In our tests on over 100 crystals, our DFT code's and VASP's mean charges of an element differed by 0.01 e in the median, and by about 0.3 e at most, in perchlorates, where our DFT code's match a calculation with all the electrons."}, "notes": ["Sites are numbered by element in the order of the structure's list, and are given only where an element's atoms differ by 0.05 e or more.", "A Bader charge is not an oxidation state: in a salt it's usually smaller, and in an alloy it also counts how the atoms share the space.", "Our own script averages the atoms' charges, and gives any maximum of the density on a bond between two like atoms of a non-metal or metalloid to those atoms.", "Electrons between the atoms, as in an electride, count as an atom's unless the density has a maximum there.", "The remaining notes are on the crystal's structure and ground state.", "r²SCAN puts the magnetic metals Cr, Fe and Co too low in energy beside many of their compounds, so one that has been made can seem unstable, most of all where that element is among its competing phases.", "r²SCAN can give a metal moments that are too large, or that the real one lacks, and can choose the wrong order."], "structure": {"cell": {"a": 4.37, "b": 7.502, "c": 4.382, "beta": 109.25}, "sites": [["Mo", "2a", 0, 0, 0], ["Co", "2d", 0, 0.5, 0.5], ["Ni", "4g", 0, 0.335, 0], ["Ni", "4h", 0, 0.1685, 0.5]], "relaxed_in": "r²SCAN", "starting_structure": "a calculated one from the Alexandria database"}, "values": {"mean_charges_e": {"Mo": 0.7, "Co": 0.12, "Ni": -0.21}, "charges_of_unlike_sites_e": {"Ni1": -0.25, "Ni2": -0.16}, "mean_basin_volumes_Å3": {"Mo": 12.9, "Co": 10.7, "Ni": 11.0}}, "ground_state": {"method": "r²SCAN", "program": "our DFT code", "energy_above_hull_meV_per_atom": 63, "magnetic_order": "ferromagnetic"}, "run_times": {"this_property": ["Our DFT code, r²SCAN single point with Bader charges (6 atoms, 1,452 k-points, spin-polarised): 52 s on 16 vCPUs (AMD EPYC)."]}}